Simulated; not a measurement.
{"fragment": "SiH4", "formula": "SiH4", "covered_by": "F*, 12 in the cell, or 12.3 a nm²", "face": "CsCl-type RuSi(110)", "about": "Part of a network of reactions for the thermal atomic layer deposition of RuSi on itself. The slab was cut from the crystal at rev-vdW-DF2's lattice (a = 2.931 Å), and is 6.3 Å thick, with its lowest 50% of atoms held and Ru and Si outermost. In rev-vdW-DF2 it had the lowest surface energy of 8 endings of 5 low-index faces that aren't polar, each in its smallest cell, at chemical potentials midway between those of the film's equilibria with its two neighbouring solids. In rev-vdW-DF2's tests of this slab with Cl, CO and an adatom, a finer k-mesh than the energies' moved an energy of adsorption by up to 0.03 eV (1.5%), a wider cell (where the site was the same) by 0.02 eV (1.1%), and more held layers by 0.04 eV (2.2%), where the percentages are of those energies' mean size. The film is taken to be this form of the crystal, though it may grow in another, or be amorphous.", "method": "Plane-wave PAW DFT in our DFT code. rev-vdW-DF2 made the structures and vibrations, from starts that learned potentials proposed, and r²SCAN+rVV10, optB88-vdW and RPBE are single points on those structures. optB88-vdW is close kin to rev-vdW-DF2, so their agreement shows little. RPBE has no dispersion, so it binds large fragments too weakly, to the slab and to each other. A star marks what is adsorbed. Energies are electronic, with no zero-point energy unless they say so. PET-MAD ran with D3 dispersion. The slab is Ru32Si32, with its lowest 32 atoms held, in a cell of 0.97 nm² by 25 Å, with a dipole correction. Its k-mesh is 2×2 shifted for structures and 3×3 for energies, which are extrapolated from a Gaussian smearing of 0.2 eV. Each energy had a search for lower electronic states. rev-vdW-DF2's also tested for a magnet, and the other methods have spin only where it found one. In a bond or a structure the slab's atoms are marked (s) and the layer's (l), and z is from the slab's highest atom under the layer alone. Atoms count as bonded within 1.22 times the sum of their covalent radii plus 0.1 Å, and hollows of different stacking aren't told apart. Wavenumbers are with the slab held still, so by the reduced mass the stretch of a bond to one of its atoms is too low, by up to about half where that atom is much the lighter. The layer is held still too, so the stretch of a heavy atom's bond to one of its light atoms can be several times too low. The layer's copies are spectators, and whatever the equation names is added to them. Every structure has that same count, which stay whole on the slab but are arranged anew, and its energy is taken against the layer alone, as its own search arranged it, which needn't be the lowest way. What is added can squeeze the spectators into the rest of a small cell, which can cost more than on a wide face at this coverage. Only a metal atom that is added, bare or in a complex, may bond to spectators, and not if one of its ligands is their like. Any other bond to one counts as another species, and so as another step. Whether such a layer would form, or last at a process's temperature, isn't tested here.", "the_layer_alone_in_rev-vdW-DF2": {"copies_by_their_bonds": {"F to 1 Si": 10, "F to 1 Ru and 1 Si": 2}, "it_rebuilds_the_face": "It moves atoms of the slab by up to about 1.7 Å."}, "known_errors": ["Against 9 binding energies of H, O and small molecules on Ru, Rh and Ir, derived from measurements, the mean absolute error was 0.33 eV (29% of the mean size) in rev-vdW-DF2, 0.49 (43%) in r²SCAN+rVV10, 0.33 (29%) in optB88-vdW and 0.29 (25%) in RPBE. In rev-vdW-DF2, all of them were too strong. RPBE's error is mostly that of NH₃ and two alkanes, which it binds too weakly or not at all. In rev-vdW-DF2, 7 differences between them of over 0.2 eV (0.61 on average) were 25% off, and 100% had the right sign. So rev-vdW-DF2 missed our pass mark (0.2 eV and 25%, with differences under 50% off and 85% right in sign). Trends between faces are barely tested. No measured case had a halogen, a precursor or a large ligand, or was on Mo or a compound.", "That check is of clean faces. Among spectators only two values were checked, water's binding among O on Ru and CO's barrier to burning among O on Rh (with 0.44 of a layer, against the measured 0.5), and the mean absolute error was 0.18 eV (20% of the mean size) in rev-vdW-DF2, 0.33 (37%) in r²SCAN+rVV10, 0.18 (21%) in optB88-vdW and 0.27 (30%) in RPBE. These are too few for a pass.", "A lower arrangement may exist. A fragment that is no step's reactant has seldom had such a start.", "Of 161 random states and tops on covered faces, a search twice as long from another seed found one lower by over 0.1 eV for 29 (18%), by 1.12 eV at most, and only a higher one for 25. It found one for 1 of the 2 that had none.", "In 14 random cases with no spin in the narrower cells, VASP's r²SCAN+rVV10 gave the saddles' heights over their two ends within 0.008 eV of this program's on average (1.0% of their mean size), and 0.04 eV at worst."], "search": "The learned potential PET-MAD relaxed 112 starts, and then 64 changes to the lowest. The starts brought the free molecule down onto the layer or into a hole in it, or took its poses from the clean face, so a lower form may lie behind a barrier. Some were set aside, as it broke up (10 starts); one of the slab's atoms left its site (10 starts); it bonded to a spectator (3 starts). Another learned potential relaxed the lowest again. DFT relaxed 6 of the proposed structures.", "reaction": "SiH4(g) → SiH4*", "its_energy_eV": {"covered": {"r²SCAN+rVV10": -0.32, "optB88-vdW": -0.37, "RPBE": 0.16, "signs": "differ, but only by RPBE's"}, "clean": {"rev-vdW-DF2": -1.57, "r²SCAN+rVV10": -1.78, "optB88-vdW": -1.37, "RPBE": -0.94}}, "in_rev-vdW-DF2": {"bonded": "it lies clear of the slab", "bonded_on_the_clean_face": "Si to 2 Ru; H to 1 Ru (×2)", "bonds_to_the_slab_Å": "none, and the nearest contact is 2.86 Å", "own_bonds_Å": {"Si1–H2": 1.49, "Si1–H3": 1.49, "Si1–H4": 1.49, "Si1–H5": 1.5}, "bader_charge_e": 0.05, "bader_charges_e": {"Si1": 2.63, "H2": -0.64, "H3": -0.64, "H4": -0.64, "H5": -0.66}, "work_function_eV": {"the_layer_alone": 6.82, "with_it": 6.57}, "wavenumbers_cm-1": "28 68 73 144 161 278 871 885 892 938 948 2085 2173 2197 2206", "to_the_nearest_spectators_Å": ["H5–F(l) 2.89", "Si1–F(l) 3.14", "Si1–F(l) 3.30"], "structure_Å": "Si1 0.00 0.00 2.75; H2 0.91 -1.17 2.58; H3 0.63 1.03 3.61; H4 -1.32 -0.42 3.28; H5 -0.21 0.60 1.38; F(l) 0.63 3.06 0.13; F(l) -1.65 -1.92 0.89; F(l) 2.38 1.89 1.47"}, "notes": ["SiH4* is bound differently on the clean face (Si to 2 Ru; H to 1 Ru (×2)), so the two faces' values are of unlike states."], "doubts": ["Some of these results are doubtful; see the notes after them."], "notes_on_the_results": {"doubts": ["SiH4*, with the layer, moves an atom of the slab by about 2.03 Å, so it doesn't simply lie on the face as that was cut.", "In rev-vdW-DF2 5 of 6 starts of SiH4* didn't stay as they were. The lowest of those became SiH3* + H*, 2.31 eV below the given state, which may be short-lived.", "On PET-MAD 23 of 112 starts of SiH4* broke up, so it may split where it reaches the slab, as most of those starts put it in a ready hole in the layer. Its state is only the lowest that stayed whole.", "In rev-vdW-DF2 1 of 2 starts of SiH4* on the clean face didn't stay as they were. The lowest of those became SiH3* + H*, 0.78 eV above the given state, which may be short-lived.", "On PET-MAD 7 of 32 starts of SiH4* on the clean face broke up, so it may split as it lands. Its state is only the lowest that stayed whole."]}, "run_times": ["a search for a fragment's layers with the learned potential PET-MAD (84 atoms): 1,757 s on 16 vCPUs (AMD EPYC).", "anneals by molecular dynamics, and relaxations with a learned potential, and not DFT (76 atoms): 115 s on one shared H100.", "relaxations with a learned potential, and not DFT, 2 runs (76 to 81 atoms): 3 s each on one shared H100.", "rev-vdW-DF2 relaxation of a slab in our DFT code, 11 runs (76 to 81 atoms): 64 to 257 s each on 16 vCPUs (AMD EPYC, Intel Xeon).", "rev-vdW-DF2 single point on a slab in our DFT code, with a search for lower electronic states, 9 runs (76 to 81 atoms): 19 to 651 s each on 16 vCPUs (AMD EPYC, Intel Xeon).", "a search for a fragment's poses with the learned potential PET-MAD (69 atoms): 266 s on 16 vCPUs (AMD EPYC).", "a search for a fragment's poses among spectators with the learned potential PET-MAD (81 atoms): 1,253 s on 16 vCPUs (Intel Xeon).", "r²SCAN+rVV10 single point on a slab in our DFT code, with a search for lower electronic states, 5 runs (76 to 81 atoms): 111 to 163 s each on 16 vCPUs (AMD EPYC).", "optB88-vdW single point on a slab in our DFT code, with a search for lower electronic states, 5 runs (76 to 81 atoms): 36 to 61 s each on 16 vCPUs (AMD EPYC, Intel Xeon).", "RPBE single point on a slab in our DFT code, with a search for lower electronic states, 5 runs (76 to 81 atoms): 21 to 63 s each on 16 vCPUs (AMD EPYC, Intel Xeon).", "rev-vdW-DF2 force constants of an adsorbate by finite differences in our DFT code (81 atoms): 431 s on 16 vCPUs (Intel Xeon).", "rev-vdW-DF2 relaxation with a molecule's height held in our DFT code, with the learned potential PET-MAD choosing the steps, 2 runs (81 atoms): 101 to 286 s each on 16 vCPUs (AMD EPYC, Intel Xeon)."]}